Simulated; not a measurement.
{"formula": "CsRa2Co2F9", "space_group": "R3m", "property": "relaxed structure and formation energy", "method": {"name": "r²SCAN+U (U = 2.3 eV on Co)", "program": "dft", "known_error": "On oxides and halides with a U in our tests, it missed measured formation enthalpies by 0.03 eV per atom and volumes by 1% on average."}, "notes": ["DFT took every step of the relaxation. No distortion of lower symmetry was looked for, except any that an order of spins or orbitals brings, so the crystal may be unstable against one.", "The values with spin–orbit coupling rest on a further run, with no atom moved and the spins started along c. All the others leave it out.", "The hull is built from a list of measured and predicted phases of these elements, in the same method. Most of those were relaxed by a learned potential and then loosely by DFT, which in a few left the potential's cell as it was.", "The energies of the metals with a U, and of O₂, F₂ and Cl₂, each have a shift that is fitted to measured formation enthalpies.", "In our tests on fluorides of Cr and Co, the method favoured the metal's higher valence by about 0.2 eV per metal atom, which bears on the energy above the hull.", "A label such as Ra1 counts that element's sites, in the structure's order.", "The formation energy is relative to bcc Cs, bcc Ra, Co's fitted energy and F₂'s fitted energy.", "Our list of phases has no other structure of this formula, so none was compared.", "Nearly all the compounds of Ra from which the hull is built are copies of like elements' compounds, so a missing competing phase is likelier than usual.", "Radium has no stable isotope, so this crystal is radioactive.", "In our tests on five chlorides and bromides, the gap in r²SCAN with a U was up to 1.5 eV too narrow. We have tested no fluoride, whose gap may be several eV too narrow.", "r²SCAN+U can choose the wrong magnetic order, or give one to a crystal that really has none."], "caution": "Some of these results are doubtful; see the notes after them.", "structure": {"cell": {"a": 5.977, "c": 21.562}, "sites": [["Cs", "3a", 0, 0, 0], ["Ra", "3a", 0, 0, 0.2154], ["Ra", "3a", 0, 0, 0.4228], ["Co", "3a", 0, 0, 0.6085], ["Co", "3a", 0, 0, 0.8249], ["F", "9b", 0.1604, 0.8396, 0.545], ["F", "9b", 0.1638, 0.8362, 0.3185], ["F", "9b", 0.1667, 0.8333, 0.7795]], "relaxed_in": "r²SCAN+U (U = 2.3 eV on Co)", "before_relaxation": {"source": "a guess, made by putting other elements into another crystal's structure, with its cell estimated from like compounds, by learned potentials and a fit to DFT's volumes", "space_group": "R3m", "cell": {"a": 5.966, "c": 21.364}, "sites": [["Cs", "3a", 0, 0, 0], ["Ra", "3a", 0, 0, 0.2165], ["Ra", "3a", 0, 0, 0.425], ["Co", "3a", 0, 0, 0.6103], ["Co", "3a", 0, 0, 0.8257], ["F", "9b", 0.1582, 0.8418, 0.5446], ["F", "9b", 0.161, 0.839, 0.3202], ["F", "9b", 0.1691, 0.8309, 0.7805]]}}, "values": {"formation_energy_eV_per_atom": -3.222, "energy_above_hull_meV_per_atom": 0, "band_gap_eV": 4.02, "gap_is_direct": false, "least_direct_gap_eV": 4.07, "density_g_per_cm3": 6.52, "volume_Å3_per_atom": 15.88, "magnetic_order": "ferrimagnetic", "kind_of_order_is_decided_in_this_method": true, "net_moment_μB_per_formula_unit": 0.0, "formation_energy_with_spin_orbit_eV_per_atom": -3.22, "band_gap_with_spin_orbit_eV": 4.01, "dimensions_of_bonding": 3, "is_polar": true, "nearest_neighbours_Å": {"Co–F": 1.99, "Ra–F": 2.8, "Cs–F": 2.98}, "neighbours": {"Cs": "12 F (3 at 2.98, 6 at 3.01 and 3 at 3.18 Å) [CsF₁₂ anticuboctahedron]", "Ra1": "12 F (3 at 2.80, 3 at 2.81 and 6 at 2.99 Å) [RaF₁₂ cuboctahedron]", "Ra2": "12 F (3 at 2.82, 6 at 3.03 and 3 at 3.11 Å) [RaF₁₂ anticuboctahedron]", "Co1 and Co2": "6 F at 1.99 to 2.15 Å [CoF₆ octahedron, angles 84 to 100°]", "F1": "2 Co at 2.13 and 2.15 Å (173° apart), 3 Ra (2 at 2.99 and 1 at 3.11 Å) and 1 Cs at 3.18 Å", "F2": "1 Co at 1.99 Å, 2 Ra at 2.80 and 2.82 Å and 2 Cs at 3.01 Å", "F3": "1 Co at 1.99 Å, 3 Ra (1 at 2.81 and 2 at 3.03 Å) and 1 Cs at 2.98 Å"}, "shortest_distances_of_other_pairs_Å": {"Ra–Co": 3.66, "Cs–Co": 3.67, "Cs–Ra": 3.95}, "lowest_mixture_of_other_formulas": [{"formula": "Ra2CoF6", "space_group": "I4/mmm", "share_of_atoms": 0.643, "formation_energy_eV_per_atom": -3.536, "structure_is_by_analogy": true}, {"formula": "CsCoF3", "space_group": "R-3m", "share_of_atoms": 0.357, "formation_energy_eV_per_atom": -2.651, "structure_is_from": "the Materials Project"}], "energy_above_that_mixture_meV_per_atom": -2}, "notes_on_the_results": {"notes": ["Through its 12 F, Ra1 shares faces with 4 Ra and 6 Co, and corners with 6 Ra. Through its 12 F, Ra2 shares faces with 4 Ra and 4 Co, and corners with 6 Ra and 3 Co. Through its 6 F, Co1 shares faces with 4 Ra, and corners with 3 Ra and 3 Co (Co–F–Co 173°). Through its 6 F, Co2 shares faces with 6 Ra, and corners with 3 Co (Co–F–Co 173°). That count leaves out Cs.", "The relaxed crystal is itself among the listed phases, one built by analogy with a form of CsBa₂Co₂F₉.", "Its opposed Co moments are equal, as in an antiferromagnet, and it counts as ferrimagnetic only because no symmetry relates their sites.", "Occupations of the d shells' natural orbitals, out of 1 for each spin, with U = 2.3 eV on Co: Co1, majority 1.00 × 5 and minority 1.00 × 2, 0.09 × 2, 0.03; Co2, majority 1.00 × 5 and minority 1.00 × 2, 0.09 × 2, 0.03.", "The electrons with a U may settle in several states, and this is the lowest that a search found in this cell.", "The band gap runs from the top of the valence bands at the zone-boundary point k = (0.5, 0, 0.5) in the spin of the negative moments to the bottom of the conduction bands at the zone-boundary point k = (0, 0, 1.5) in the other. The least direct gap within one spin lies at the zone-boundary point k = (0, 0.5, 1). Here k is in the reciprocal axes of the conventional cell."]}, "run_times": {"relaxation_and_ground_state": ["r²SCAN+U single point, 17 runs: from 24 s (14 atoms, 36 k-points, light settings) to 3.3 min (14 atoms, 196 k-points, spin-polarised) on 4 vCPUs (Intel Xeon), summing to 29 min.", "r²SCAN+U single point (28 atoms, 98 k-points, spin-polarised): 99 s on 16 vCPUs (Intel Xeon).", "r²SCAN+U search for the lowest filling of the orbitals, 2 runs (14 atoms, 16 k-points, spin-polarised, light settings): 30 s to 2.0 min each on 4 vCPUs (Intel Xeon).", "r²SCAN+U relaxation (14 atoms, 50 k-points, spin-polarised, 8 steps): 81 s on 16 vCPUs (Intel Xeon).", "r²SCAN+U single point with band energies, 2 runs (14 atoms, 196 k-points, spin-polarised): 67 s (bands at 50 k-points) and 81 s (bands at 42 k-points) on 16 vCPUs (Intel Xeon).", "r²SCAN+U single point with band energies (14 atoms, 36 k-points, bands at 10 k-points, spin-polarised): 94 s on 4 vCPUs (Intel Xeon).", "r²SCAN+U+SOC single point with band energies (14 atoms, 36 k-points, bands at 10 k-points): 93 s on 16 vCPUs (Intel Xeon).", "Together these used 4.1 vCPU-hours."]}}